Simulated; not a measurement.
{"formula": "Co3Sn7", "space_group": "Im-3m", "property": "relaxed structure and formation energy", "method": {"name": "r²SCAN", "program": "dft", "known_error": "On alloys and other crystals with few anions or none in our tests, it missed measured formation enthalpies by 0.05 eV per atom and volumes by 1.5% on average. Its competing phases and elements may have used any of our builds. Put on one zero, their energies agreed within 0.13 meV per atom in nine of ten, but about one magnetic run in fifty ended in another state."}, "notes": ["A learned potential took the relaxation's first steps, and DFT finished it. No distortion of lower symmetry was looked for, except any that an order of spins or orbitals brings, so the crystal may be unstable against one.", "The values with spin–orbit coupling rest on a further run, with no atom moved. All the others leave it out.", "The hull is built from a list of measured and predicted phases of these elements, in the same method. Most of those were relaxed by a learned potential and then loosely by DFT, which in a few left the potential's cell as it was.", "In our tests the cohesive energies of 22 transition metals missed by 0.4 eV per atom on average, and a compound carries its elements' errors in proportion.", "The states at the Fermi level are averaged over about 0.1 eV.", "A label such as Sn1 counts that element's sites, in the structure's order.", "The formation energy is relative to ferromagnetic fcc Co (lower in r²SCAN than its usual form) and grey Sn.", "Our list of phases has no other structure of this formula, so none was compared.", "r²SCAN puts the magnetic metals Cr, Fe and Co too low in energy beside many of their compounds, so one that has been made can seem unstable, most of all where that element is among its competing phases. In our tests, the formation energies of CoSb, Co₂P, Zr₂Co, HfCo₂, FeGe, FeSi and Cr₃Si lay about 0.1 to 0.2 eV per atom above measured ones, but those of Pt's alloys with Cr or Fe (CrPt₃, FePt, FePt₃ and Fe₃Pt) lay about as far below. r²SCAN puts grey tin, the reference for Sn, about 0.1 eV per atom too far below white tin, the metal (against the real difference in Mehl et al., arXiv:2010.07168). So a metal's formation energy can be about 0.1 eV too high for each Sn atom, as our fit to measured intermetallics also finds, with a wide scatter. That changes its energy above the hull only where elemental Sn is a competing phase."], "values": {"formation_energy_eV_per_atom": 0.123, "energy_above_hull_meV_per_atom": 123, "cohesive_energy_eV_per_atom": 3.58, "band_gap_eV": 0.0, "states_at_fermi_level_per_eV_per_atom": 0.32, "unenhanced_sommerfeld_coefficient_mJ_per_K2_per_mol_of_atoms": 0.75, "density_g_per_cm3": 8.69, "volume_Å3_per_atom": 19.26, "magnetic_order": "none", "formation_energy_with_spin_orbit_eV_per_atom": 0.126, "band_gap_with_spin_orbit_eV": 0.0, "states_at_fermi_level_with_spin_orbit_per_eV_per_atom": 0.33, "dimensions_of_bonding": 3, "is_polar": false, "nearest_neighbours_Å": {"Co–Sn": 2.69}, "neighbours": {"Co": "8 Sn (4 at 2.69 and 4 at 2.70 Å) and 1 Co at 2.81 Å", "Sn1": "4 Co at 2.69 Å and 4 Sn at 3.24 Å", "Sn2": "3 Co at 2.70 Å and 4 Sn (1 at 2.77 and 3 at 2.98 Å)"}, "lowest_mixture_of_other_formulas": [{"formula": "Sn", "share_of_atoms": 0.7}, {"formula": "Co", "share_of_atoms": 0.3}], "energy_above_that_mixture_meV_per_atom": 123}, "structure": {"cell": {"a": 9.167}, "sites": [["Co", "12e", 0.3466, 0, 0], ["Sn", "12d", 0.25, 0, 0.5], ["Sn", "16f", 0.1627, 0.1627, 0.1627]], "relaxed_in": "r²SCAN", "before_relaxation": {"source": "a calculated one from the Alexandria database", "space_group": "Im-3m", "cell": {"a": 9.257}, "sites": [["Co", "12e", 0.3464, 0, 0], ["Sn", "12d", 0.25, 0, 0.5], ["Sn", "16f", 0.1626, 0.1626, 0.1626]]}}, "notes_on_the_results": {"notes": ["The relaxed crystal is itself among the listed phases, one built by analogy.", "No lower state came from starting with parallel or opposed spins. The first, coarse run had moments, which died in the relaxation."]}, "run_times": {"relaxation_and_ground_state": ["The learned potential PET-OMat, first guess at the structure, which DFT may not use (20 atoms): 12 s on 4 vCPUs (AMD EPYC).", "r²SCAN single point, 12 runs: from 7 s (20 atoms, 5×5×5 k-mesh, light settings) to 2.4 min (40 atoms, 54 k-points, spin-polarised, light settings) on 4 vCPUs, summing to 8.9 min.", "r²SCAN relaxation, 2 runs (20 atoms, 5×5×5 k-mesh, spin-polarised, 5 steps): 57 s to 1.7 min each on 4 vCPUs (Intel Xeon).", "r²SCAN single point with band energies (20 atoms, 5×5×5 k-mesh, bands at 39 k-points): 49 s on 4 vCPUs (Intel Xeon Platinum 8488C).", "r²SCAN single point with density of states (20 atoms, 4×4×4 k-mesh, 8×8×8 k-mesh for the density of states): 20 s on 4 vCPUs (Intel Xeon 6975P-C).", "r²SCAN+SOC single point with density of states (20 atoms, 4×4×4 k-mesh, 8×8×8 k-mesh for the density of states): 68 s on 4 vCPUs (AMD EPYC 9R45).", "Together these used 56 vCPU-minutes."]}}